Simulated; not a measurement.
{"material": "amorphous Nb₅₅Si₃₈Bi₇ oxide", "family": "optical oxide films and glasses", "design": {"base": "Nb", "second": "Bi", "second_percent": 7, "third": "Si", "third_percent": 38, "fourth": null, "fourth_percent": 0}, "nominal_atomic_percent": {"Bi": 2.16, "Nb": 16.98, "O": 69.14, "Si": 11.73}, "method": "One cell of this glass, which learned potentials quenched from the melt and DFT then relaxed. One cell's values scatter about the glass's. Springs kept the hot anions from pairing. So fast a quench leaves more disorder than a real glass has, and the composition may really crystallise or unmix. VASP then calculated the cells in r²SCAN+rVV10 at one k-point, without spin. A cell counts as relaxed if no force is over 0.15 eV/Å. A learned potential proposes how the ions follow a strain or a field, and directions in which it slides are pinned. That can leave one cell's modulus a fifth too high. The moduli are Voigt's averages, an upper bound. Neighbours are counted within 1.32 times the cation's usual distance to its three nearest anions, and their means are over the cations. The mean bond length averages each kind of bond's median. The formation energy is from the elements' crystals and molecules, whose runs had their own cutoff and k-meshes, with no correction. The electrons' responses are plain r²SCAN's. The spectrum is of independent electrons on a finer mesh, with the empty bands raised by HSE06's shift. Tauc's line is fitted where α is 30,000 to 200,000 per cm, and no gap is given where it ends well below the cells' lowest transitions. The index is at 633 nm, from ε∞ in a finite field, with that spectrum's dispersion.", "check_against_measurements": {"summary": "Against measurements on dense films and bulk glasses of oxides and oxynitrides, this method's mean error, and its root-mean-square error in a change, were: density 1% low and 5% (45 cases); Young's modulus 18% low and 21% (29 cases); index 1% high and 3% (34 cases); dielectric constant κ 3% low and 37% (76 cases); Tauc gap 13% low and 23% (31 cases, and 1 with no value). Over amorphous materials of all sorts, they were 1% high and 2% for 50 bond lengths, and 1% high and 13% for 53 coordination numbers. No formation energy or thermal conductivity was compared.", "properties": {"density": {"bar": "met", "least_change_taken_as_resolved": "12%"}, "Young's modulus": {"bar": "missed, with an error in a change of 21% (23% among films), against a bar of 11% and 64% for predicting no change", "least_change_taken_as_resolved": "26%"}, "refractive index": {"bar": "missed, with an error in a change of 4.1% among films, against a bar of 3.5% and 19% for predicting no change", "least_change_taken_as_resolved": "7%"}, "dielectric constant κ": {"bar": "missed, with an error in a change of 37% (45% among films), against a bar of 15% and 90% for predicting no change", "least_change_taken_as_resolved": "57%"}, "Tauc gap": {"bar": "missed, with an error in a change of 23%, against a bar of 9% and 39% for predicting no change", "least_change_taken_as_resolved": "26%"}, "mean bond length": {"bar": "missed, with an error in a change of 2.7% among films, against a bar of 2% and 22% for predicting no change", "least_change_taken_as_resolved": "4%"}, "mean coordination number": {"bar": "missed, with an error in a change of 13% (15% among films), against a bar of 10% and 69% for predicting no change", "least_change_taken_as_resolved": "17%"}}}, "atoms_in_the_cell": {"Bi": 3, "Nb": 17, "O": 69, "Si": 11}, "density_g_per_cm3": 4.207, "youngs_modulus_gpa": 70.129, "mean_coordination": 5.161, "mean_bond_length_angstrom": 1.917, "formation_energy_ev_per_atom": -2.766, "static_dielectric_constant": 16.457, "refractive_index": 1.972, "tauc_gap_ev": 4.351, "bulk_modulus_gpa": 39.269, "shear_modulus_gpa": 29.163, "electronic_dielectric_constant": 3.72, "hse06_gap_between_levels_at_gamma_ev": 4.339, "failures": [], "structure_from_the_learned_potential": {"cubic_cell_side_angstrom": 11.592, "positions_angstrom": {"Bi": [[7.931, 6.241, 7.596], [4.538, 7.963, 4.288], [1.808, 3.128, 3.815]], "Nb": [[1.205, 11.0, 4.631], [8.385, 5.539, 4.114], [10.353, 1.377, 2.907], [4.582, 6.47, 8.001], [6.406, 6.349, 10.869], [10.898, 9.234, 1.934], [5.663, 9.602, 1.022], [10.988, 11.534, 11.164], [6.176, 1.163, 0.061], [10.395, 9.278, 6.888], [1.594, 6.699, 8.113], [8.216, 3.925, 1.34], [1.429, 6.851, 2.545], [8.247, 0.153, 8.694], [2.946, 0.514, 1.514], [7.93, 9.501, 4.03], [7.291, 1.627, 3.606]], "O": [[7.295, 5.458, 0.762], [2.479, 2.249, 1.983], [2.985, 4.368, 10.845], [8.332, 1.577, 7.759], [6.218, 1.423, 2.184], [0.525, 1.116, 4.047], [6.969, 4.969, 5.416], [0.463, 5.913, 6.816], [4.618, 11.551, 0.845], [9.309, 7.978, 7.568], [0.371, 11.047, 9.635], [7.535, 3.637, 3.236], [6.524, 9.33, 5.415], [9.748, 3.754, 0.251], [4.245, 0.8, 6.889], [6.348, 8.074, 0.173], [0.176, 10.699, 6.074], [5.993, 1.57, 4.983], [7.133, 2.772, 0.213], [0.522, 8.76, 8.159], [4.879, 4.269, 3.952], [11.31, 2.959, 2.248], [8.848, 1.917, 1.929], [10.746, 11.479, 1.763], [4.899, 6.598, 2.741], [9.251, 5.224, 2.524], [2.126, 6.391, 0.785], [6.318, 7.787, 7.474], [9.2, 9.703, 5.325], [4.819, 3.417, 6.328], [7.683, 11.271, 3.613], [7.84, 7.261, 4.015], [4.534, 2.232, 11.312], [1.198, 6.182, 9.914], [2.66, 5.121, 2.93], [4.632, 4.318, 1.354], [2.968, 7.784, 7.549], [0.605, 4.4, 0.197], [6.733, 0.713, 9.959], [3.799, 9.167, 0.628], [4.877, 7.046, 9.74], [10.722, 9.669, 0.095], [0.257, 9.879, 3.504], [2.856, 10.562, 5.551], [9.408, 0.317, 10.391], [5.918, 5.253, 7.896], [5.981, 9.241, 2.805], [2.472, 10.761, 8.161], [1.827, 11.074, 0.326], [9.769, 10.67, 7.964], [4.602, 6.141, 5.79], [11.561, 1.783, 11.503], [6.906, 10.89, 0.547], [2.982, 5.399, 8.154], [9.852, 5.655, 5.338], [7.149, 10.398, 7.835], [7.795, 6.464, 9.722], [2.483, 7.918, 3.551], [9.266, 1.536, 4.382], [9.116, 9.179, 2.503], [4.714, 9.808, 7.219], [11.234, 7.985, 5.56], [2.038, 9.102, 10.234], [1.307, 8.742, 1.303], [2.7, 11.166, 2.985], [3.28, 1.905, 4.743], [0.603, 5.898, 4.125], [11.172, 7.383, 2.286], [5.541, 4.662, 10.583]], "Si": [[4.413, 3.854, 11.406], [11.341, 6.407, 5.392], [11.234, 3.21, 0.601], [6.251, 9.371, 7.018], [4.553, 1.918, 5.731], [1.361, 9.918, 8.986], [5.347, 4.7, 5.464], [3.563, 10.907, 6.973], [2.261, 9.431, 0.214], [4.282, 5.106, 2.7], [1.759, 5.35, 11.206]]}}, "structure_relaxed_by_dft": {"cubic_cell_side_angstrom": 11.263, "positions_angstrom": {"Bi": [[7.749, 5.739, 7.286], [4.39, 7.823, 4.048], [1.603, 3.144, 3.833]], "Nb": [[1.458, 10.893, 4.604], [7.952, 5.401, 3.911], [9.81, 1.424, 3.117], [4.302, 6.677, 7.578], [6.146, 6.203, 10.477], [10.712, 9.162, 1.889], [5.711, 9.442, 0.887], [10.763, 0.177, 10.937], [6.012, 1.053, 10.961], [10.24, 8.88, 6.721], [1.293, 6.435, 7.703], [7.861, 3.816, 1.148], [1.338, 6.616, 2.386], [8.211, 0.181, 8.349], [3.347, 0.71, 1.532], [7.829, 9.329, 3.824], [6.778, 1.678, 3.336]], "O": [[6.923, 5.415, 0.766], [2.406, 2.204, 2.054], [2.634, 4.122, 10.554], [8.309, 1.413, 7.171], [5.501, 1.219, 2.03], [0.243, 1.196, 4.119], [6.639, 4.754, 5.221], [0.391, 5.075, 6.618], [4.587, 10.965, 0.132], [9.088, 7.576, 7.272], [0.532, 10.871, 9.469], [6.888, 3.612, 2.938], [6.507, 9.36, 5.304], [9.44, 3.672, 0.116], [4.381, 0.451, 6.821], [6.373, 7.999, 11.231], [0.444, 10.307, 5.959], [5.555, 1.459, 4.723], [6.773, 2.761, 0.007], [0.488, 8.457, 8.189], [4.417, 4.058, 4.06], [10.861, 2.923, 2.331], [8.39, 1.927, 1.843], [10.34, 0.049, 1.706], [4.838, 6.311, 2.642], [8.942, 4.982, 2.428], [2.235, 6.405, 0.609], [6.37, 7.376, 7.047], [9.26, 9.228, 5.046], [4.402, 3.139, 6.287], [7.866, 11.24, 3.513], [7.509, 7.161, 3.855], [4.22, 2.07, 10.97], [0.908, 5.97, 9.539], [2.482, 4.935, 2.687], [4.478, 4.041, 1.343], [2.651, 7.621, 7.079], [0.47, 4.663, 0.59], [6.5, 0.837, 9.238], [3.855, 8.799, 1.017], [4.735, 7.064, 9.333], [10.58, 9.5, 0.053], [0.526, 9.897, 3.342], [3.021, 9.958, 5.391], [9.221, 0.591, 10.054], [5.418, 5.086, 7.305], [6.073, 9.226, 2.692], [2.513, 10.313, 7.999], [2.015, 10.855, 0.584], [9.709, 10.304, 7.775], [4.271, 6.119, 5.498], [0.181, 1.972, 11.221], [6.999, 10.801, 0.406], [2.847, 5.396, 7.926], [9.398, 5.528, 5.197], [7.13, 9.893, 7.869], [7.569, 6.064, 9.403], [2.31, 7.544, 3.581], [8.684, 2.167, 4.343], [8.845, 8.993, 2.276], [4.709, 9.091, 7.201], [0.136, 7.36, 5.861], [2.196, 8.866, 10.135], [1.313, 8.497, 1.371], [3.157, 10.991, 2.993], [2.749, 1.428, 5.026], [0.452, 5.438, 3.935], [10.797, 7.294, 2.424], [5.146, 4.592, 10.191]], "Si": [[4.113, 3.696, 11.062], [11.016, 5.867, 5.309], [10.899, 3.292, 0.717], [6.32, 8.996, 6.858], [4.232, 1.641, 5.714], [1.408, 9.61, 8.927], [5.008, 4.563, 5.635], [3.62, 10.275, 6.858], [2.402, 9.235, 0.433], [4.124, 4.864, 2.675], [1.604, 5.32, 10.867]]}}, "run_times": ["melt and quench on the learned potential PET-MAD-S 1.6 (with VASP's single points, to correct its pressure), 6 runs (97 to 104 atoms): 6,384 to 11,569 s each on 4 vCPUs (AMD EPYC).", "r²SCAN+rVV10 relaxation in VASP, 6 runs (97 to 104 atoms): 627 to 2,889 s each on 16 vCPUs (AMD EPYC, Intel Xeon).", "r²SCAN response to a field in VASP, with no result: 6,718 s on 16 vCPUs (Intel Xeon).", "r²SCAN+rVV10 elastic constants in VASP, 6 runs (97 to 104 atoms): 944 to 1,423 s each on 16 vCPUs (AMD EPYC, Intel Xeon).", "HSE06 levels in VASP, 4 runs (97 to 104 atoms): 254 to 413 s each on 16 vCPUs (AMD EPYC, Intel Xeon).", "r²SCAN optical spectrum in VASP, 4 runs (97 to 104 atoms): 914 to 1,332 s each on 16 vCPUs (AMD EPYC).", "r²SCAN response to a field in VASP, 3 runs (97 to 104 atoms): 3,254 to 6,627 s each on 16 vCPUs (AMD EPYC).", "r²SCAN response to a field in VASP (again, by damped steps, as the Born charges had missed their sum rule), 2 runs (97 to 100 atoms): 4,919 to 4,959 s each on 16 vCPUs (AMD EPYC).", "r²SCAN+rVV10 force constants in VASP, 3 runs (97 to 104 atoms): 721 to 1,517 s each on 16 vCPUs (AMD EPYC, Intel Xeon)."]}